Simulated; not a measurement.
{"formula": "MgZn3O4", "space_group": "Pmn2_1", "property": "piezoelectric response", "method": {"name": "r²SCAN, from the Berry phases and stresses of strained cells, the Born charges and the vibrations at Γ, at 0 K", "program": "dft", "known_error": "In our tests of r²SCAN on three crystals like wurtzite, d₃₃ was 2 to 20% from the measured one, and a soft crystal's coefficients, or those whose electrons' and atoms' parts largely cancel, can be much further off."}, "notes": ["The coefficients are the independent ones of one domain, in Voigt's notation, with x along a and y in the plane of a and b. e is for a held strain, and d for a free crystal.", "The remaining notes are on the crystal's structure and ground state.", "The gap of an oxide of Zn, Cd, In or tetravalent Sn in r²SCAN is often half the real one."], "values": {"largest_longitudinal_e_C_per_m2": 1.34, "largest_longitudinal_d_pC_per_N": 13.1, "largest_shear_d_pC_per_N": 17.4, "size_of_hydrostatic_d_pC_per_N": 0.7, "largest_longitudinal_g_mV_m_per_N": 130, "largest_thickness_coupling_k2_percent": 10.5, "largest_shear_thickness_coupling_k2_percent": 16.9, "largest_clamped_film_e31f_C_per_m2": 1.34, "largest_harvesting_figure_GPa": 21.3, "e_C_per_m2": {"e15": 0.48, "e24": 0.48, "e31": 0.63, "e32": 0.63, "e33": -1.34}, "d_pC_per_N": {"d15": 11.5, "d24": 11.5, "d31": 6.2, "d32": 6.2, "d33": -13.1}, "elastic_constants_GPa": {"C11": 207, "C12": 122, "C13": 108, "C22": 206, "C23": 108, "C33": 205, "C44": 41.5, "C55": 41.7, "C66": 42.4}}, "structure": {"cell": {"a": 6.486, "b": 5.617, "c": 5.187}, "sites": [["Mg", "2a", 0, 0.1659, 0], ["Zn", "2a", 0, 0.8307, 0.4997], ["Zn", "4b", 0.2499, 0.3342, 0.5], ["O", "2a", 0, 0.1657, 0.6195], ["O", "2a", 0, 0.8339, 0.1175], ["O", "4b", 0.2487, 0.3326, 0.1178]], "relaxed_in": "r²SCAN", "starting_structure": "a calculated one from the Alexandria database"}, "ground_state": {"method": "r²SCAN", "program": "dft", "energy_above_hull_meV_per_atom": 24, "magnetic_order": "none"}, "notes_on_the_results": {"notes": ["The longitudinal e is largest in size along c, at −1.34 C/m². Of that, +0.55 comes from the electrons with the atoms held, and −1.89 from the atoms' shifts, to which the vibration at 410 cm⁻¹ (72% O and 20% Mg, by kinetic energy) gives −1.50.", "A plate's most nearly longitudinal thickness vibration has a coupling k² of up to 10.5%, with the plate's normal along c. Along it, the static permittivity with the cell held is 8.5, and the stiffness against stretching is 205 GPa. A shear thickness vibration's k² is up to 16.9%, with the normal along (x, y, z) = (0.00, 0.55, 0.83). Its motion is along (x, y, z) = (0.00, 0.86, −0.51), with an e of 0.84 C/m² in size and a stiffness at zero field of 47.9 GPa. The static permittivity along that normal is 8.2.", "In a film that its substrate holds in the plane, the transverse coefficient e₃₁,f, which is the charge on its faces for a stretch in the plane, is up to 1.34 C/m² in size, with the film's normal along c. With that normal, e₃₁,f is +1.34 C/m² for any stretch in the plane. Of the +1.34, −0.57 comes from the electrons with the atoms held, and +1.91 from the atoms' shifts, to which the vibration at 410 cm⁻¹ (72% O and 20% Mg, by kinetic energy) gives +1.59. The harvesting figure e₃₁,f²/ε is up to 21.3 GPa, with the normal along c, where the film's relative permittivity is 9.5.", "In size, the largest longitudinal d is 13.1 pC/N, along c. The largest voltage coefficient g of a plate with electrodes on its faces, which is d over the free crystal's permittivity, both along its normal, is 130 mV m/N, along c. The largest shear coefficient of any cut is 17.4 pC/N in size, with the field along (x, y, z) = (0.52, 0.00, 0.85), and the shear in a plane that contains the field. The hydrostatic coefficient, which is the polarisation that an equal pressure on all sides gives, is 0.7 pC/N in size. For a field along the polar axis, in whichever sense gives the larger result, the least of the three principal strain coefficients is −6.2 pC/N."]}, "run_times": {"this_property": ["r²SCAN DFPT Γ-point phonons, permittivity and Born charges with their ground state (16 atoms, 96 k-points, further k-points of its own for the field's response): 77 s on 16 vCPUs (AMD EPYC).", "r²SCAN single point with Berry-phase polarisation (16 atoms, 210 k-points): 45 s on 4 vCPUs (AMD EPYC).", "r²SCAN single point with Berry-phase polarisation, 6 runs (16 atoms, 210 k-points): 28 to 36 s each on 16 vCPUs (AMD EPYC), summing to 3.2 min.", "Together these used 75 vCPU-minutes."]}}